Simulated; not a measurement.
{"material": "amorphous Si₁O₀.₄₄N₁.₀₄ on Si₃Ge", "family": "amorphous insulators on silicon, germanium and other cubic channels", "design": {"channel": "Si3Ge", "host": "Si", "guest": null, "share": 0.1, "nitrogen": 0.7}, "what": "one periodic stack of amorphous Si₁O₀.₄₄N₁.₀₄ and Si₃Ge(001), with two interfaces", "formula": "Ge24N70O31Si124", "method": "A stack is periodic, with two abrupt interfaces on Si₃Ge(001), and has no native oxide, interlayer, hydrogen or fixed charge. The insulator has just enough extra anions to take the electrons of the faces' cut bonds. The channel is an unstrained, ordered cell of eight atoms, and not a random alloy. The insulator was melted and quenched between the faces by the learned potential PET-MAD, with every mass set to 25 u, under restraints that keep the channel whole, its back bonds free of anions, the anions apart and the film unpolarised. Then r²SCAN relaxed it for up to about eight steps at one k-point, with the channel's inner planes held, and lined up the two sides by the potentials at their atoms. The insulator's edges are medians over 5 cells of the glass alone, which PET-MAD quenched and r²SCAN relaxed. They are from PBE0 with 1/ε∞ of exact exchange, in one snapshot of PET-MAD's zero-point and 300 K vibrations. The channel's edges are HSE06's at r²SCAN's lattice, with the valence edge raised as spin–orbit coupling raises r²SCAN's. The code is our DFT code, but for the channel's lattice and spin–orbit shift and the glass's ε∞, which are VASP's.", "check_against_measurements": {"summary": "This method failed its check, against internal photoemission from one group on 12 channels and photoemission from seven groups on silicon. Between channels, a change in the insulator's conduction edge over the channel's valence edge was 0.68 eV off (root mean square), where 0.5 was allowed and predicting no change gives 0.70. A change of insulator was 0.69 eV off for electrons, against 0.64, and 0.87 for holes, against 0.92. Without silica, both were about twice as far off as predicting no change. Against internal photoemission, the conduction edges of insulators other than silica lay 0.5 eV too low on silicon, on average, and 0.5 eV too high on germanium. Barriers for holes were 0.7 eV too high on average, and Al₂O₃'s and HfO₂'s on silicon 0.9 to 2.3 eV too high. Nine of the alloy channels weren't compared, SiGe among them. The channel's gap, which the barrier for electrons subtracts, is unchecked, as are the density, the permittivity and the bonds.", "properties": {}}, "caveats": ["The potential feels no long-range field, and it sets where the ions near the interface end up, and so the interface's dipole. Melting eight pairs again in r²SCAN moved their mean barriers by up to 0.7 eV, and the standard errors leave that out.", "A stack has a gap if r²SCAN gives it over 0.3 eV at its one k-point. The others are averaged in, and the mean is unsound if they are the majority.", "By our own rule, a cell is partly crystallised if its cations' strongest Bragg peak is over half a perfect crystal's. Glassy ones have 0.15 to 0.4 of it, and some lie between.", "The hybrid's gaps of these glasses can miss those of real films by about 2 eV either way. Silica's is 9.9 eV against a measured 8.9 (Afanas'ev and Stesmans, 2000)."], "against_photoemission": "This very pair wasn't compared. In the check's Si₀.₅₇Hf₀.₄₃O₁.₂₆N₀.₄₉ on Si, the insulator's conduction edge over the channel's valence edge is 0.38 eV above one group's measured value, and the barrier for holes is 0.60 eV above one group's measured value. Nitrogen moves the valence edge, and this design may miss by another amount.", "this_stack": {"electron_barrier_ev": null, "hole_barrier_ev": null, "r2scan_gap_at_one_k_point_ev": 0.121}, "mean_of_all_stacks": {"electron_barrier_ev": null, "hole_barrier_ev": null, "percent_with_a_gap": 30.0}, "partly_crystallised": false, "strongest_bragg_peak_of_the_cations": 0.203, "mean_atom_of_the_channel_faces": {"bonds_to_insulator_anions": 2.0, "bonds_to_insulator_cations": 0.188, "bonds_along_the_face": 0.0, "share_with_under_four_bonds": 0.0}, "largest_force_left_ev_angstrom": 0.049, "quench_ps": 13.8, "structure_from_learned_potential": {"lattice_angstrom": [[10.99, 0.0, 0.0], [0.0, 10.99, 0.0], [0.0, 0.0, 32.653]], "sites_fractional": [["Si", 0.0013, 0.0065, 0.4152], ["Si", 0.2969, 0.3012, 0.4241], ["Si", 0.0279, 0.5266, 0.4256], ["Si", 0.229, 0.7424, 0.4201], ["Si", 0.5191, 0.0135, 0.4146], ["Si", 0.7326, 0.2411, 0.4361], ["Si", 0.502, 0.5048, 0.4167], ["Si", 0.7157, 0.6843, 0.4302], ["Ge", 0.1327, 0.3828, 0.382], ["Si", 0.38, 0.1402, 0.3803], ["Ge", 0.1249, 0.8772, 0.3745], ["Si", 0.3764, 0.6357, 0.3789], ["Ge", 0.6288, 0.3658, 0.3822], ["Si", 0.8723, 0.1446, 0.3835], ["Ge", 0.6381, 0.8607, 0.3818], ["Si", 0.8747, 0.6209, 0.3826], ["Si", 0.003, 0.2557, 0.3392], ["Ge", 0.2571, 0.0072, 0.3367], ["Si", 0.9936, 0.7469, 0.337], ["Ge", 0.2538, 0.5062, 0.3364], ["Si", 0.5045, 0.2513, 0.3362], ["Ge", 0.7557, 0.0046, 0.3391], ["Si", 0.5027, 0.7544, 0.3369], ["Ge", 0.7535, 0.4966, 0.3384], ["Si", 0.1236, 0.1264, 0.2945], ["Si", 0.3764, 0.3736, 0.2945], ["Si", 0.1236, 0.6264, 0.2945], ["Si", 0.3764, 0.8736, 0.2945], ["Si", 0.6236, 0.1264, 0.2945], ["Si", 0.8764, 0.3736, 0.2945], ["Si", 0.6236, 0.6264, 0.2945], ["Si", 0.8764, 0.8736, 0.2945], ["Si", 0.9986, 0.0014, 0.2534], ["Si", 0.2514, 0.2486, 0.2534], ["Si", 0.9986, 0.5014, 0.2534], ["Si", 0.2514, 0.7486, 0.2534], ["Si", 0.4986, 0.0014, 0.2534], ["Si", 0.7514, 0.2486, 0.2534], ["Si", 0.4986, 0.5014, 0.2534], ["Si", 0.7514, 0.7486, 0.2534], ["Ge", 0.1236, 0.3736, 0.2113], ["Si", 0.3764, 0.1264, 0.2113], ["Ge", 0.1236, 0.8736, 0.2113], ["Si", 0.3764, 0.6264, 0.2113], ["Ge", 0.6236, 0.3736, 0.2113], ["Si", 0.8764, 0.1264, 0.2113], ["Ge", 0.6236, 0.8736, 0.2113], ["Si", 0.8764, 0.6264, 0.2113], ["Si", 0.9986, 0.2486, 0.1683], ["Ge", 0.2514, 0.0014, 0.1683], ["Si", 0.9986, 0.7486, 0.1683], ["Ge", 0.2514, 0.5014, 0.1683], ["Si", 0.4986, 0.2486, 0.1683], ["Ge", 0.7514, 0.0014, 0.1683], ["Si", 0.4986, 0.7486, 0.1683], ["Ge", 0.7514, 0.5014, 0.1683], ["Si", 0.1236, 0.1264, 0.1262], ["Si", 0.3764, 0.3736, 0.1262], ["Si", 0.1236, 0.6264, 0.1262], ["Si", 0.3764, 0.8736, 0.1262], ["Si", 0.6236, 0.1264, 0.1262], ["Si", 0.8764, 0.3736, 0.1262], ["Si", 0.6236, 0.6264, 0.1262], ["Si", 0.8764, 0.8736, 0.1262], ["Si", 0.0032, 0.9989, 0.0818], ["Si", 0.2487, 0.2509, 0.0861], ["Si", 0.0004, 0.4941, 0.0834], ["Si", 0.2523, 0.7486, 0.0854], ["Si", 0.4963, 0.0094, 0.0852], ["Si", 0.7546, 0.249, 0.0809], ["Si", 0.4979, 0.5088, 0.0848], ["Si", 0.7516, 0.7477, 0.0873], ["Ge", 0.1209, 0.3566, 0.0393], ["Si", 0.3788, 0.1424, 0.0433], ["Ge", 0.132, 0.8645, 0.0405], ["Si", 0.3819, 0.6403, 0.0412], ["Ge", 0.6229, 0.3857, 0.0434], ["Si", 0.8913, 0.1277, 0.0353], ["Ge", 0.6267, 0.8773, 0.0479], ["Si", 0.8723, 0.6247, 0.046], ["Si", 0.0542, 0.1915, 0.9875], ["Ge", 0.272, 0.9972, 0.0008], ["Si", 0.9798, 0.7499, 0.002], ["Ge", 0.2627, 0.4931, 0.005], ["Si", 0.482, 0.2883, 0.0], ["Ge", 0.7775, 0.9671, 0.0005], ["Si", 0.491, 0.7905, 0.0004], ["Ge", 0.7499, 0.5104, 0.9967], ["Si", 0.1381, 0.9189, 0.4843], ["O", 0.3898, 0.1558, 0.8886], ["N", 0.6233, 0.8845, 0.6694], ["Si", 0.6085, 0.553, 0.6391], ["Si", 0.0165, 0.7377, 0.5473], ["Si", 0.819, 0.0972, 0.8115], ["N", 0.6896, 0.1509, 0.6252], ["Si", 0.0562, 0.401, 0.8132], ["N", 0.7564, 0.286, 0.4828], ["N", 0.1792, 0.298, 0.6025], ["O", 0.0747, 0.2935, 0.6768], ["Si", 0.9284, 0.5139, 0.7678], ["N", 0.4435, 0.4218, 0.8941], ["Si", 0.7559, 0.0239, 0.5423], ["O", 0.6308, 0.1079, 0.4417], ["N", 0.242, 0.0906, 0.6498], ["O", 0.3168, 0.7824, 0.8771], ["N", 0.02, 0.6446, 0.7601], ["Si", 0.0656, 0.2715, 0.7258], ["Si", 0.5431, 0.9288, 0.9442], ["N", 0.8107, 0.968, 0.5894], ["N", 0.4881, 0.9549, 0.4632], ["N", 0.4089, 0.1699, 0.7488], ["Si", 0.112, 0.258, 0.8986], ["Si", 0.2634, 0.9478, 0.6734], ["N", 0.2415, 0.3338, 0.9045], ["O", 0.7068, 0.9932, 0.8194], ["Si", 0.779, 0.4169, 0.8135], ["N", 0.8848, 0.8513, 0.978], ["N", 0.9844, 0.4581, 0.4676], ["Si", 0.0818, 0.9356, 0.7981], ["Si", 0.4562, 0.0414, 0.723], ["N", 0.6242, 0.1599, 0.8836], ["Si", 0.5006, 0.0751, 0.8704], ["O", 0.133, 0.8816, 0.6702], ["N", 0.7677, 0.5104, 0.7644], ["N", 0.3092, 0.6722, 0.7658], ["N", 0.7877, 0.2506, 0.8248], ["Si", 0.6839, 0.5, 0.574], ["N", 0.1815, 0.5026, 0.8092], ["N", 0.2479, 0.0134, 0.5075], ["O", 0.1032, 0.1998, 0.5287], ["Si", 0.6239, 0.0104, 0.4836], ["Si", 0.4541, 0.6816, 0.7914], ["N", 0.6222, 0.7699, 0.5459], ["N", 0.016, 0.8457, 0.5064], ["N", 0.4943, 0.0857, 0.6738], ["O", 0.8664, 0.3933, 0.9871], ["Si", 0.6817, 0.607, 0.7335], ["Si", 0.8635, 0.8271, 0.5958], ["Si", 0.0729, 0.0127, 0.9219], ["Si", 0.8405, 0.1213, 0.6023], ["O", 0.3558, 0.4868, 0.6092], ["N", 0.442, 0.2409, 0.6067], ["Si", 0.8998, 0.3644, 0.9399], ["Si", 0.3337, 0.4419, 0.8026], ["N", 0.5791, 0.9581, 0.747], ["N", 0.6798, 0.3493, 0.5686], ["Si", 0.1643, 0.7752, 0.8735], ["O", 0.6753, 0.0172, 0.9515], ["N", 0.3716, 0.428, 0.7512], ["O", 0.7427, 0.5559, 0.5332], ["N", 0.9413, 0.3666, 0.5473], ["O", 0.3256, 0.9655, 0.7192], ["N", 0.8223, 0.1581, 0.5519], ["Si", 0.0906, 0.1278, 0.8371], ["Si", 0.0863, 0.5753, 0.9299], ["N", 0.0195, 0.2623, 0.9419], ["Si", 0.0516, 0.2663, 0.5696], ["N", 0.5652, 0.2167, 0.9672], ["N", 0.2254, 0.5372, 0.9505], ["N", 0.9984, 0.9017, 0.7525], ["N", 0.3797, 0.3908, 0.9802], ["Si", 0.4683, 0.7931, 0.8698], ["O", 0.2494, 0.2416, 0.4669], ["N", 0.7063, 0.5858, 0.68], ["Si", 0.9067, 0.8603, 0.9248], ["N", 0.1963, 0.0635, 0.8036], ["O", 0.0134, 0.1309, 0.723], ["Si", 0.879, 0.8595, 0.4772], ["Si", 0.731, 0.7032, 0.5229], ["O", 0.4077, 0.8604, 0.534], ["Si", 0.3602, 0.9146, 0.4913], ["N", 0.137, 0.0644, 0.9693], ["Si", 0.6014, 0.0214, 0.6401], ["N", 0.6001, 0.5936, 0.4415], ["O", 0.8559, 0.7513, 0.5509], ["N", 0.069, 0.2814, 0.8459], ["N", 0.5111, 0.9323, 0.8929], ["Si", 0.329, 0.4319, 0.9323], ["O", 0.7837, 0.7452, 0.6271], ["O", 0.9779, 0.4768, 0.9179], ["N", 0.9887, 0.1718, 0.6102], ["N", 0.2027, 0.6692, 0.6314], ["O", 0.9135, 0.8907, 0.4302], ["Si", 0.9164, 0.0287, 0.7344], ["N", 0.7187, 0.5653, 0.9475], ["O", 0.2015, 0.2609, 0.7434], ["Si", 0.7992, 0.2958, 0.5312], ["Si", 0.7092, 0.2836, 0.8693], ["N", 0.2546, 0.8283, 0.4636], ["N", 0.9656, 0.7236, 0.6801], ["N", 0.3399, 0.3039, 0.6727], ["O", 0.3448, 0.563, 0.6861], ["Si", 0.5024, 0.8183, 0.6416], ["N", 0.1331, 0.7932, 0.8197], ["N", 0.4676, 0.0577, 0.8194], ["O", 0.3988, 0.4051, 0.4369], ["Si", 0.5709, 0.9525, 0.8002], ["O", 0.0279, 0.6643, 0.9645], ["Si", 0.6734, 0.6926, 0.9257], ["O", 0.9185, 0.0115, 0.9219], ["Si", 0.6928, 0.8962, 0.7151], ["N", 0.3445, 0.2915, 0.8224], ["Si", 0.3838, 0.1674, 0.6504], ["O", 0.3648, 0.8534, 0.6554], ["N", 0.0055, 0.3768, 0.7588], ["O", 0.7929, 0.781, 0.9062], ["N", 0.0791, 0.0471, 0.4585], ["N", 0.5609, 0.6672, 0.8862], ["N", 0.9224, 0.4815, 0.8203], ["N", 0.5316, 0.6355, 0.7458], ["N", 0.5991, 0.0295, 0.5348], ["O", 0.818, 0.9729, 0.7016], ["N", 0.6643, 0.4295, 0.8505], ["N", 0.5909, 0.7869, 0.9586], ["Si", 0.3359, 0.2963, 0.7251], ["Si", 0.9574, 0.7621, 0.7321], ["Si", 0.3856, 0.5719, 0.7319], ["Si", 0.5348, 0.5198, 0.8652], ["N", 0.7898, 0.7298, 0.4749], ["Si", 0.5388, 0.8914, 0.5549], ["N", 0.5073, 0.8089, 0.8169], ["O", 0.1292, 0.6371, 0.4313], ["N", 0.1322, 0.1067, 0.8871], ["Si", 0.6671, 0.1785, 0.9344], ["Si", 0.0912, 0.759, 0.6431], ["N", 0.9698, 0.0378, 0.8221], ["Si", 0.9957, 0.4833, 0.5165], ["Si", 0.3218, 0.3492, 0.6191], ["Si", 0.3628, 0.2954, 0.8746], ["N", 0.7797, 0.2857, 0.9171], ["O", 0.8193, 0.1008, 0.7622], ["Si", 0.3462, 0.1417, 0.7976], ["N", 0.7775, 0.9688, 0.4934], ["O", 0.1192, 0.639, 0.8863], ["N", 0.4149, 0.9178, 0.9773], ["Si", 0.3351, 0.6088, 0.6383], ["N", 0.0574, 0.5989, 0.5394], ["N", 0.0159, 0.801, 0.5977], ["N", 0.5274, 0.9297, 0.6049], ["N", 0.0712, 0.8605, 0.907], ["Si", 0.1711, 0.1382, 0.4904], ["Si", 0.5977, 0.2809, 0.6102], ["N", 0.7758, 0.7534, 0.7269], ["Si", 0.1629, 0.6544, 0.7892], ["O", 0.5882, 0.4038, 0.6417], ["Si", 0.1204, 0.2009, 0.6401], ["Si", 0.8132, 0.6993, 0.6731], ["N", 0.4406, 0.5518, 0.8229], ["N", 0.4933, 0.6631, 0.6354]]}, "structure_after_r2scan": {"lattice_angstrom": [[10.99, 0.0, 0.0], [0.0, 10.99, 0.0], [0.0, 0.0, 32.653]], "sites_fractional": [["Si", 0.9965, 0.0007, 0.4157], ["Si", 0.292, 0.2963, 0.4242], ["Si", 0.023, 0.5238, 0.4262], ["Si", 0.2226, 0.7387, 0.4207], ["Si", 0.5131, 0.0119, 0.4145], ["Si", 0.7287, 0.2353, 0.4358], ["Si", 0.4949, 0.5012, 0.4166], ["Si", 0.711, 0.6827, 0.4296], ["Ge", 0.1289, 0.3805, 0.3822], ["Si", 0.3767, 0.1388, 0.3798], ["Ge", 0.1225, 0.8752, 0.3744], ["Si", 0.3709, 0.6351, 0.3789], ["Ge", 0.6273, 0.3623, 0.3823], ["Si", 0.8699, 0.1405, 0.3836], ["Ge", 0.6332, 0.8603, 0.3817], ["Si", 0.8724, 0.6189, 0.3823], ["Si", 0.0006, 0.2534, 0.3393], ["Ge", 0.2551, 0.0053, 0.3365], ["Si", 0.9919, 0.7447, 0.3369], ["Ge", 0.2511, 0.5039, 0.3367], ["Si", 0.5028, 0.2503, 0.3362], ["Ge", 0.7542, 0.0021, 0.3391], ["Si", 0.5001, 0.7509, 0.3371], ["Ge", 0.7513, 0.4952, 0.3386], ["Si", 0.1236, 0.1264, 0.2945], ["Si", 0.3764, 0.3736, 0.2945], ["Si", 0.1236, 0.6264, 0.2945], ["Si", 0.3764, 0.8736, 0.2945], ["Si", 0.6236, 0.1264, 0.2945], ["Si", 0.8764, 0.3736, 0.2945], ["Si", 0.6236, 0.6264, 0.2945], ["Si", 0.8764, 0.8736, 0.2945], ["Si", 0.9986, 0.0014, 0.2534], ["Si", 0.2514, 0.2486, 0.2534], ["Si", 0.9986, 0.5014, 0.2534], ["Si", 0.2514, 0.7486, 0.2534], ["Si", 0.4986, 0.0014, 0.2534], ["Si", 0.7514, 0.2486, 0.2534], ["Si", 0.4986, 0.5014, 0.2534], ["Si", 0.7514, 0.7486, 0.2534], ["Ge", 0.1236, 0.3736, 0.2113], ["Si", 0.3764, 0.1264, 0.2113], ["Ge", 0.1236, 0.8736, 0.2113], ["Si", 0.3764, 0.6264, 0.2113], ["Ge", 0.6236, 0.3736, 0.2113], ["Si", 0.8764, 0.1264, 0.2113], ["Ge", 0.6236, 0.8736, 0.2113], ["Si", 0.8764, 0.6264, 0.2113], ["Si", 0.9986, 0.2486, 0.1683], ["Ge", 0.2514, 0.0014, 0.1683], ["Si", 0.9986, 0.7486, 0.1683], ["Ge", 0.2514, 0.5014, 0.1683], ["Si", 0.4986, 0.2486, 0.1683], ["Ge", 0.7514, 0.0014, 0.1683], ["Si", 0.4986, 0.7486, 0.1683], ["Ge", 0.7514, 0.5014, 0.1683], ["Si", 0.1236, 0.1264, 0.1262], ["Si", 0.3764, 0.3736, 0.1262], ["Si", 0.1236, 0.6264, 0.1262], ["Si", 0.3764, 0.8736, 0.1262], ["Si", 0.6236, 0.1264, 0.1262], ["Si", 0.8764, 0.3736, 0.1262], ["Si", 0.6236, 0.6264, 0.1262], ["Si", 0.8764, 0.8736, 0.1262], ["Si", 0.002, 0.9968, 0.0818], ["Si", 0.2476, 0.2505, 0.0861], ["Si", 0.9992, 0.4925, 0.0836], ["Si", 0.2513, 0.7479, 0.0857], ["Si", 0.4958, 0.0084, 0.0854], ["Si", 0.753, 0.249, 0.0811], ["Si", 0.499, 0.5061, 0.0851], ["Si", 0.7511, 0.7476, 0.0875], ["Ge", 0.1153, 0.3525, 0.0389], ["Si", 0.3731, 0.1375, 0.0434], ["Ge", 0.1271, 0.859, 0.04], ["Si", 0.378, 0.6348, 0.0419], ["Ge", 0.6174, 0.38, 0.0425], ["Si", 0.8845, 0.123, 0.0352], ["Ge", 0.6209, 0.872, 0.0477], ["Si", 0.8671, 0.6194, 0.0463], ["Si", 0.0442, 0.1851, 0.9878], ["Ge", 0.2651, 0.9926, 0.0017], ["Si", 0.9732, 0.7438, 0.0026], ["Ge", 0.258, 0.4883, 0.006], ["Si", 0.4741, 0.2799, 0.0004], ["Ge", 0.7705, 0.9612, 0.0008], ["Si", 0.484, 0.784, 0.0008], ["Ge", 0.7435, 0.5071, 0.9973], ["Si", 0.1314, 0.9146, 0.4853], ["O", 0.377, 0.1468, 0.8889], ["N", 0.6098, 0.8765, 0.6694], ["Si", 0.5946, 0.5464, 0.6389], ["Si", 0.0084, 0.7299, 0.5479], ["Si", 0.8038, 0.0889, 0.8121], ["N", 0.6791, 0.1441, 0.6256], ["Si", 0.0412, 0.3921, 0.8136], ["N", 0.7471, 0.2808, 0.4827], ["N", 0.1673, 0.2907, 0.603], ["O", 0.061, 0.2863, 0.6769], ["Si", 0.9137, 0.5053, 0.768], ["N", 0.4302, 0.4124, 0.8943], ["Si", 0.7483, 0.0165, 0.5419], ["O", 0.6266, 0.1031, 0.4413], ["N", 0.229, 0.0828, 0.6502], ["O", 0.3047, 0.7733, 0.8771], ["N", 0.0046, 0.6357, 0.7604], ["Si", 0.05, 0.2635, 0.7259], ["Si", 0.5345, 0.922, 0.9445], ["N", 0.8027, 0.9603, 0.5888], ["N", 0.4806, 0.9531, 0.4627], ["N", 0.3923, 0.16, 0.749], ["Si", 0.0986, 0.2497, 0.8992], ["Si", 0.2498, 0.9391, 0.6727], ["N", 0.2293, 0.3235, 0.9055], ["O", 0.6916, 0.9843, 0.8199], ["Si", 0.7637, 0.4092, 0.8136], ["N", 0.8761, 0.8435, 0.9787], ["N", 0.977, 0.454, 0.4676], ["Si", 0.0664, 0.9267, 0.7987], ["Si", 0.4419, 0.0325, 0.7232], ["N", 0.6114, 0.1517, 0.884], ["Si", 0.4877, 0.0668, 0.8707], ["O", 0.1197, 0.8725, 0.6708], ["N", 0.7533, 0.5021, 0.7643], ["N", 0.2949, 0.6619, 0.7662], ["N", 0.7724, 0.2428, 0.825], ["Si", 0.672, 0.4938, 0.5734], ["N", 0.1664, 0.4936, 0.8093], ["N", 0.2413, 0.0106, 0.5079], ["O", 0.0941, 0.1962, 0.5288], ["Si", 0.6175, 0.0055, 0.4833], ["Si", 0.4393, 0.6723, 0.7922], ["N", 0.6171, 0.7692, 0.5456], ["N", 0.0094, 0.8391, 0.5069], ["N", 0.4825, 0.0792, 0.6744], ["O", 0.8564, 0.3869, 0.9876], ["Si", 0.6666, 0.5991, 0.7337], ["Si", 0.8523, 0.8182, 0.5957], ["Si", 0.0629, 0.0048, 0.923], ["Si", 0.8292, 0.114, 0.6024], ["O", 0.3426, 0.4793, 0.6094], ["N", 0.4306, 0.2342, 0.6073], ["Si", 0.8873, 0.357, 0.9404], ["Si", 0.3184, 0.4332, 0.8032], ["N", 0.5637, 0.9491, 0.7472], ["N", 0.6687, 0.3426, 0.5686], ["Si", 0.1519, 0.7664, 0.8739], ["O", 0.6685, 0.0088, 0.9509], ["N", 0.3556, 0.4187, 0.7516], ["O", 0.7262, 0.5499, 0.5319], ["N", 0.9309, 0.3609, 0.5474], ["O", 0.3138, 0.9535, 0.7183], ["N", 0.8124, 0.1516, 0.5521], ["Si", 0.0756, 0.1191, 0.8378], ["Si", 0.077, 0.5668, 0.9306], ["N", 0.0057, 0.2534, 0.9422], ["Si", 0.0405, 0.2601, 0.57], ["N", 0.5521, 0.2026, 0.9673], ["N", 0.2155, 0.5279, 0.9512], ["N", 0.9821, 0.8934, 0.7532], ["N", 0.373, 0.3848, 0.9808], ["Si", 0.456, 0.7846, 0.8706], ["O", 0.2411, 0.2378, 0.4667], ["N", 0.6904, 0.5806, 0.6799], ["Si", 0.897, 0.8524, 0.9256], ["N", 0.1806, 0.0541, 0.8041], ["O", 0.9958, 0.1237, 0.7226], ["Si", 0.8735, 0.8544, 0.4773], ["Si", 0.7226, 0.6982, 0.5222], ["O", 0.4007, 0.8553, 0.5334], ["Si", 0.3532, 0.9122, 0.4912], ["N", 0.1285, 0.0581, 0.9698], ["Si", 0.5893, 0.0154, 0.6406], ["N", 0.5947, 0.5918, 0.4399], ["O", 0.8479, 0.7414, 0.5508], ["N", 0.0558, 0.2729, 0.8462], ["N", 0.4993, 0.9243, 0.8933], ["Si", 0.318, 0.4216, 0.9332], ["O", 0.7715, 0.7359, 0.6266], ["O", 0.9682, 0.4688, 0.9189], ["N", 0.9774, 0.1651, 0.6104], ["N", 0.1877, 0.6577, 0.6336], ["O", 0.9102, 0.8841, 0.4304], ["Si", 0.9009, 0.0205, 0.7351], ["N", 0.7083, 0.556, 0.9473], ["O", 0.1858, 0.2516, 0.7433], ["Si", 0.7895, 0.2891, 0.5313], ["Si", 0.6956, 0.2757, 0.8699], ["N", 0.248, 0.8249, 0.4639], ["N", 0.9495, 0.7174, 0.6806], ["N", 0.3266, 0.2951, 0.6729], ["O", 0.3411, 0.5526, 0.6858], ["Si", 0.4895, 0.8127, 0.6405], ["N", 0.1182, 0.784, 0.8201], ["N", 0.453, 0.0489, 0.8197], ["O", 0.3932, 0.4013, 0.4365], ["Si", 0.5559, 0.9434, 0.8006], ["O", 0.0197, 0.6585, 0.9647], ["Si", 0.6634, 0.6844, 0.9259], ["O", 0.9087, 0.0038, 0.9232], ["Si", 0.6776, 0.8881, 0.7155], ["N", 0.33, 0.2824, 0.8228], ["Si", 0.3714, 0.1589, 0.6506], ["O", 0.3505, 0.8483, 0.6526], ["N", 0.9903, 0.368, 0.759], ["O", 0.783, 0.7738, 0.9068], ["N", 0.0715, 0.0424, 0.4593], ["N", 0.5488, 0.6588, 0.8866], ["N", 0.9074, 0.4724, 0.8204], ["N", 0.5171, 0.6264, 0.7467], ["N", 0.5916, 0.0251, 0.5341], ["O", 0.8028, 0.9653, 0.7019], ["N", 0.6495, 0.421, 0.8506], ["N", 0.5814, 0.7792, 0.9586], ["Si", 0.3203, 0.2871, 0.7256], ["Si", 0.942, 0.7537, 0.7327], ["Si", 0.3726, 0.5624, 0.7324], ["Si", 0.5209, 0.5116, 0.8658], ["N", 0.7844, 0.7248, 0.4747], ["Si", 0.5308, 0.8886, 0.5545], ["N", 0.4932, 0.8002, 0.8174], ["O", 0.1241, 0.6334, 0.4321], ["N", 0.1182, 0.0987, 0.8875], ["Si", 0.656, 0.1687, 0.9348], ["Si", 0.0769, 0.7495, 0.6443], ["N", 0.9544, 0.0298, 0.8224], ["Si", 0.988, 0.4773, 0.5167], ["Si", 0.3099, 0.3418, 0.6198], ["Si", 0.3492, 0.2861, 0.8751], ["N", 0.767, 0.2777, 0.9176], ["O", 0.8033, 0.0917, 0.7629], ["Si", 0.3307, 0.1323, 0.7982], ["N", 0.771, 0.9637, 0.4928], ["O", 0.1088, 0.63, 0.8867], ["N", 0.4092, 0.9129, 0.9787], ["Si", 0.3223, 0.6011, 0.6388], ["N", 0.0509, 0.5914, 0.5399], ["N", 0.0044, 0.7912, 0.5984], ["N", 0.5186, 0.925, 0.6044], ["N", 0.0598, 0.8528, 0.9073], ["Si", 0.1633, 0.1344, 0.4906], ["Si", 0.5865, 0.2737, 0.6104], ["N", 0.7607, 0.7455, 0.7273], ["Si", 0.1478, 0.6451, 0.7896], ["O", 0.5762, 0.3968, 0.6416], ["Si", 0.1084, 0.1934, 0.6406], ["Si", 0.797, 0.6942, 0.6734], ["N", 0.4259, 0.5426, 0.8236], ["N", 0.4798, 0.6572, 0.6341]]}, "definitions": "The barrier for holes is the channel's valence edge less the insulator's, and that for electrons is the insulator's conduction edge less the channel's. By our own rule, the glass's valence edge passes over one filled level for every 20 anions, which in oxides usually puts it 0.2 to 0.7 eV under the highest, and with nitrogen can put it further. Its conduction edge passes over up to as many empty levels that are spread over fewer than ten atoms.", "notes_on_the_results": {"why_null": "Most of this design's stacks have no gap, so charge can cross their interfaces and pin the line-up. The mean barriers are left null, as are those of each stack with no gap."}, "run_times": ["r²SCAN and HSE06 on the channel's crystal in our DFT code (8 atoms): 120 s on 16 vCPUs (Intel Xeon).", "melt, quench and vibrations of the glass with PET-MAD, 6 runs (129 atoms): 2,822 to 3,154 s each on 4 vCPUs (AMD EPYC).", "r²SCAN relaxation of the glass in our DFT code, 5 runs (129 atoms): 83 to 142 s each on 16 vCPUs (AMD EPYC, Intel Xeon).", "levels of the glass in our DFT code, once with HSE06 and twice with dielectric-dependent PBE0, 5 runs (129 atoms): 141 to 441 s each on 16 vCPUs (AMD EPYC, Intel Xeon).", "r²SCAN relaxation of the glass in our DFT code, with no result: 363 s on 16 vCPUs (Intel Xeon).", "melt and quench of the insulator on the channel with PET-MAD, 10 runs (249 atoms): 1,221 to 1,538 s each on 16 vCPUs (AMD EPYC).", "r²SCAN relaxation of the stack in our DFT code, 10 runs (249 atoms): 135 to 434 s each on 16 vCPUs (AMD EPYC, Intel Xeon)."]}